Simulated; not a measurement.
{"series": "Guests put into the same voids of amorphous Ni₅₀Zr₅₀, in which only the guest changes", "guest": "Be", "host": "amorphous Ni₅₀Zr₅₀", "what": "One extra Be atom, put in turn into each cell's roomiest void and the roomiest that lies 4.5 Å or more from that, and the lowest way that was found out of the place in which it comes to rest. That can be the site of a host atom, which it has pushed away. These are single hops, often uphill or with neighbours moving too, and not a path across the film.", "method": "Plane-wave PAW DFT in our DFT code, in neutral cells at the host's own lattice, with a Gaussian smearing of 0.1 eV and no vibrational terms. r²SCAN relaxed the atoms to about 0.025 eV/Å, and ran climbing-image elastic bands to 0.06, at the one k-point (¼, ¼, ¼) and without the program's default test that a top has only one unstable direction. Its energies are single points with a search for lower electronic states, on a shifted 2×2×2 mesh, with a smooth cutoff centred on 510 eV, and are extrapolated to no smearing. PBEsol and RPBE have the same structures, scaled to the host's volume in that functional, with no relaxation or search of their own, so a very low barrier can come out negative. They start from r²SCAN's state, or for a foreign guest from V to Ni afresh, with a moment on it.", "search": "The learned potential PET-MAD-S 1.6 let the guest fall, up to six times, to any lower state that it found within 2 Å or behind a barrier under 0.3 eV. It then pulled it in up to 16 directions until it rested in a well 2 Å or more away, and relaxed up to six of those paths. r²SCAN ran up to four of the lowest. From r²SCAN's start, another learned potential then made bands to up to 32 points around the guest, and r²SCAN ran up to three of the lowest. Where r²SCAN met a lower start, both searches proposed again from there, for up to six rounds in all. r²SCAN's lowest band from the last start that moves the guest 1.8 Å or more is given, with any that ends in a well preferred.", "definitions": "The solution energy is the cell's with the guest, less the host's and that of an atom of the guest's element. Where the host relaxed to a lower state once the guest was taken out, that state is the reference (host_settled_by_eV). The barrier is the path's top over its start, and the top over the element is the sum of those two. Any settling of the glass along the path counts in its top and end. An element's reference is its crystal, relaxed in each functional: hexagonal close-packed Be. A rate is (kT/h) exp(−barrier/kT), with that prefactor assumed, for a guest that is already at the start. It ignores the hop back, and so is no rate of diffusion. Neighbours lie within 0.45 Å of the sum of the two covalent radii. Charges and volumes are Bader's, and are null where the program warned of unstable basins at or beside the guest, and for Be, whose charges proved erratic. Moments are Hirshfeld's, and in a host that is otherwise no magnet a small one on the cell alone may be an artefact. atoms_near lists those within 3.6 Å of the guest, by their x, y and z from it in Å. band is at the one k-point, and gives each image's distance of the guest from its start in Å, and its energy in eV. Of the other bands, an unfinished one was usually stopped as too high, so its top is no saddle, and one to no well ends under 0.05 eV below its top. band's_warnings are the program's own codes. estimated_change_at_a_relaxed_volume_eV comes from the pressures and the bulk modulus, and isn't included in any value.", "lab_check": "This missed its check. In 16 scored cases in glasses of metals alone, the main method's mean barrier was on average 48% from the measured activation energy of diffusion (Hahn et al., 1987; Dörner and Mehrer, 1991; Sharma et al., 1994; Faupel et al., 2003; Rigoni et al., 2024), and too low in all, where our mark was 20%. So these single hops' barriers and rates shouldn't be taken for those of long-range diffusion. Changes between guests in one glass were off by a mean of 0.18 eV, or 65% of their measured size, and 8 of the 8 over 0.3 eV had the right sign. Ag's mean barrier in CuZr was 32% over a doubtful measurement that we had set aside beforehand. No solution energy was checked.", "known_errors": "Sites differ, so in nitrides and carbides a case's mean solution energy has a standard error of about 0.24 eV (34% of its typical size), and its mean barrier one of 0.23 eV (18%). In other hosts those are 0.16 eV (26%) and 0.18 eV (16%). A missed path leaves a barrier too high, and a missed site leaves a solution energy too high and usually its barrier too low. A settling of the glass that no run exposed counts as binding, and leaves a solution energy too low. The later rounds of the search lowered the first round's top by over 0.1 eV in 161 of 791 voids. In 5% of hops the motion across the top is chiefly the host's, so the barrier of the guest's own step may differ. In 15 cases, a search twice as hard from another seed moved 90 solution energies by a mean of 0.24 eV (31% of their mean size): 22 down and 14 up by over 0.1 eV, and at worst by 2.0. It moved 88 barriers by a mean of 0.29 eV (22% of their mean size): 22 down and 24 up by over 0.1 eV, and at worst by 2.5. It moved those 15 cases' mean barriers by a mean of 0.16 eV (12% of their mean size). Going from the one k-point to the mesh moved 1309 barriers of voids and vacancies by a mean of 0.05 eV (5% of their mean size), and a 3×3×3 mesh then moved 16 voids' barriers by a mean of 0.02 eV (1% of their mean size). VASP's r²SCAN, on the same structures, differed from 23 barriers by a mean of 0.005 eV (0.5% of their mean size). The test of a top's order left 13 voids' barriers unchanged, 12 of them in metallic glasses. Three more, in trial cells of nitrides, gave no comparison, as the repeat found a lower start. No larger cell was tried.", "the_host": {"cells": "3 periodic cells with no surface, chosen from four or five for a low energy and no strong Bragg peak, though so small a cell can be partly ordered or demixed. Learned potentials quenched them from the melt (NEP89, under 1 GPa, at about 1, 20 and 30 K/ps). The learned PET-MAD-S 1.6 annealed each briefly and kept whichever of 380 or more local disturbances, swaps of unlike atoms among them, lowered it, and r²SCAN relaxed it to about zero stress. Such a glass can still settle further, and a deposited film can be more porous, less pure or crystalline.", "atoms_in_a_cell": {"Ni": 50, "Zr": 50}, "in_r²SCAN_without_spin": {"density_g_cm3": 7.52, "one_cell's_rough_bulk_modulus_GPa": 140, "states_at_the_Fermi_level_per_eV_and_atom": 0.84, "mean_Bader_charges_e": {"Ni": -1.28, "Zr": 1.28}}}, "over_the_voids": {"solution_energy_eV": {"count": 6, "mean": {"r²SCAN": -0.11, "PBEsol": -0.09, "RPBE": -0.11}, "r²SCAN's_range": [-0.54, 0.3], "r²SCAN's_standard_error": 0.13, "methods'_agreement_beyond_0.05_eV": {"on_each_member's_sign": {"agree": 5, "disagree": 0, "too_close_to_tell": 1}, "on_each_pair's_order": {"agree": 13, "disagree": 0, "too_close_to_tell": 2}}}, "barrier_eV": {"count": 6, "mean": {"r²SCAN": 0.63, "PBEsol": 0.64, "RPBE": 0.62}, "r²SCAN's_range": [0.08, 0.9], "r²SCAN's_standard_error": 0.12, "methods'_agreement_beyond_0.05_eV": {"on_each_member's_sign": {"agree": 6, "disagree": 0}, "on_each_pair's_order": {"agree": 12, "disagree": 1, "too_close_to_tell": 2}}}, "top_over_the_element_eV": {"count": 6, "mean": {"r²SCAN": 0.53, "PBEsol": 0.55, "RPBE": 0.51}, "r²SCAN's_range": [0.02, 0.96], "r²SCAN's_standard_error": 0.13, "methods'_agreement_beyond_0.05_eV": {"on_each_member's_sign": {"agree": 5, "disagree": 0, "too_close_to_tell": 1}, "on_each_pair's_order": {"agree": 10, "disagree": 0, "too_close_to_tell": 5}}}}, "voids": [{"cell": 1, "solution_energy_eV": {"r²SCAN": -0.54, "PBEsol": -0.52, "RPBE": -0.5}, "barrier_eV": {"r²SCAN": 0.56, "PBEsol": 0.61, "RPBE": 0.57}, "top_over_the_element_eV": {"r²SCAN": 0.02, "PBEsol": 0.1, "RPBE": 0.07}, "end_over_start_eV": {"r²SCAN": 0.2, "PBEsol": 0.27, "RPBE": 0.23}, "log10_of_the_hop's_rate_per_s": {"100 °C": {"r²SCAN": 5.3, "PBEsol": 4.6, "RPBE": 5.2, "spread": 0.7}, "400 °C": {"r²SCAN": 8.9, "PBEsol": 8.5, "RPBE": 8.9, "spread": 0.4}}, "in_r²SCAN": {"start's_distance_from_the_void_Å": 0.6, "at_the_start": {"neighbours": {"Ni": {"count": 4, "shortest_Å": 2.1, "mean_Å": 2.19}, "Zr": {"count": 5, "shortest_Å": 2.62, "mean_Å": 2.76}}, "charge_e": null, "moment_μB": 0.0, "atoms_near": "Ni -1.33 -0.88 1.36; Ni -1.80 1.02 -0.73; Ni 2.15 -0.26 -0.42; Ni 0.41 -2.20 -0.10; Zr 1.51 -0.17 2.13; Zr 0.40 0.31 -2.60; Zr 0.30 2.66 -0.40; Zr -2.02 -1.61 -1.07; Zr -1.58 1.49 2.11; Ni 0.86 2.44 2.25; Ni 2.53 1.66 -1.83"}, "host_atoms_displaced_over_1_Å_at_the_start": {}, "rise_in_the_cell's_pressure_on_insertion_GPa": 0.68, "estimated_change_at_a_relaxed_volume_eV": {"solution_energy": -0.02, "barrier": -0.01}, "at_the_top": {"neighbours": {"Ni": {"count": 4, "shortest_Å": 2.19, "mean_Å": 2.35}, "Zr": {"count": 5, "shortest_Å": 2.64, "mean_Å": 2.77}}, "charge_e": null, "moment_μB": 0.0, "atoms_near": "Ni -2.01 0.85 -0.26; Ni 1.21 -1.65 -1.09; Ni 0.55 0.38 2.30; Ni -1.89 -1.60 -0.08; Zr -0.83 -0.82 -2.37; Zr 0.82 -2.20 1.39; Zr -0.59 2.45 1.11; Zr 2.52 0.75 0.83; Ni -0.62 1.77 -2.03; Zr -1.84 -0.47 2.30; Ni 2.87 0.44 -1.66"}, "moving_most_across_the_top": "Ni, 3.3 Å from the guest", "at_the_end": {"neighbours": {"Ni": {"count": 4, "shortest_Å": 2.1, "mean_Å": 2.21}, "Zr": {"count": 4, "shortest_Å": 2.54, "mean_Å": 2.62}}, "charge_e": null, "moment_μB": 0.0}, "jump_Å": 2.43, "neighbours_left_behind": 5, "other_atoms_that_moved_over_1_Å": ["Zr 2.0", "Ni 1.9"], "band": [[0.0, 0.0], [0.6, 0.46], [1.4, 0.26], [1.6, 0.3], [1.7, 0.51], [2.1, 0.42], [2.4, 0.11]], "other_bands'_tops_eV": ["1.00", "1.09", "1.45", "1.55", "1.55"], "proposed_paths_that_gave_no_band": 1, "moved_with_spin": false, "rise_in_the_cell's_pressure_from_start_to_top_GPa": 0.19}}, {"cell": 1, "doubts": ["Some of these results are doubtful; see the notes after them."], "solution_energy_eV": {"r²SCAN": -0.33, "PBEsol": -0.35, "RPBE": -0.3}, "barrier_eV": {"r²SCAN": 0.9, "PBEsol": 0.92, "RPBE": 0.85}, "top_over_the_element_eV": {"r²SCAN": 0.57, "PBEsol": 0.58, "RPBE": 0.55}, "end_over_start_eV": {"r²SCAN": 0.59, "PBEsol": 0.6, "RPBE": 0.62}, "log10_of_the_hop's_rate_per_s": {"100 °C": {"r²SCAN": 0.7, "PBEsol": 0.5, "RPBE": 1.4, "spread": 0.9}, "400 °C": {"r²SCAN": 6.4, "PBEsol": 6.3, "RPBE": 6.8, "spread": 0.5}}, "in_r²SCAN": {"start's_distance_from_the_void_Å": 2.1, "at_the_start": {"neighbours": {"Ni": {"count": 4, "shortest_Å": 2.13, "mean_Å": 2.32}, "Zr": {"count": 6, "shortest_Å": 2.61, "mean_Å": 2.82}}, "charge_e": null, "moment_μB": 0.0, "atoms_near": "Ni 1.86 -0.62 0.84; Ni -0.60 1.40 -1.50; Ni 0.68 1.68 1.54; Zr -1.77 1.52 1.17; Zr -0.03 -2.63 0.15; Ni -1.79 -1.26 1.48; Zr 2.15 1.68 -0.64; Zr -2.56 -0.63 -0.98; Zr 2.00 -1.25 -1.90; Zr 0.35 -0.37 3.00; Ni 1.03 1.25 -3.20"}, "host_atoms_displaced_over_1_Å_at_the_start": {"Ni": 4, "Zr": 1}, "rise_in_the_cell's_pressure_on_insertion_GPa": 0.69, "estimated_change_at_a_relaxed_volume_eV": {"solution_energy": -0.02, "barrier": -0.01}, "at_the_top": {"neighbours": {"Ni": {"count": 4, "shortest_Å": 2.17, "mean_Å": 2.26}, "Zr": {"count": 5, "shortest_Å": 2.54, "mean_Å": 2.76}}, "charge_e": null, "moment_μB": 0.0, "atoms_near": "Ni -1.62 -1.10 -0.93; Ni 0.59 -2.08 0.21; Ni 1.10 2.00 -0.31; Ni 2.06 -0.21 -1.18; Zr 1.99 0.40 1.52; Zr -1.18 1.90 -1.37; Ni -2.50 0.60 0.70; Zr -1.40 -1.58 1.79; Zr -0.74 2.09 1.82; Zr 0.38 -1.80 -2.37; Ni 0.10 0.17 3.33"}, "moving_most_across_the_top": "Ni, 4.1 Å from the guest", "at_the_end": {"neighbours": {"Ni": {"count": 4, "shortest_Å": 2.17, "mean_Å": 2.26}, "Zr": {"count": 5, "shortest_Å": 2.61, "mean_Å": 2.8}}, "charge_e": null, "moment_μB": 0.0}, "jump_Å": 2.53, "neighbours_left_behind": 4, "other_atoms_that_moved_over_1_Å": ["Zr 1.7", "Ni 1.5", "Ni 1.1"], "band": [[0.0, 0.0], [0.7, 0.55], [1.5, 0.62], [2.2, 0.68], [2.4, 0.85], [2.5, 0.76], [2.5, 0.57]], "other_bands'_tops_eV": ["0.97", "1.12 (to no well)", "0.96 (unfinished)", "1.14 (unfinished)", "1.16 (unfinished)", "1.90 (unfinished)"], "moved_with_spin": false, "rise_in_the_cell's_pressure_from_start_to_top_GPa": 0.1}, "notes_on_the_results": {"doubts": ["The motion across the top is chiefly that of other atoms, so the barrier of the hopping atom's own step may differ."]}}, {"cell": 2, "solution_energy_eV": {"r²SCAN": -0.3, "PBEsol": -0.27, "RPBE": -0.29}, "barrier_eV": {"r²SCAN": 0.8, "PBEsol": 0.89, "RPBE": 0.8}, "top_over_the_element_eV": {"r²SCAN": 0.5, "PBEsol": 0.62, "RPBE": 0.51}, "end_over_start_eV": {"r²SCAN": 0.08, "PBEsol": 0.05, "RPBE": 0.13}, "log10_of_the_hop's_rate_per_s": {"100 °C": {"r²SCAN": 2.1, "PBEsol": 0.9, "RPBE": 2.1, "spread": 1.2}, "400 °C": {"r²SCAN": 7.1, "PBEsol": 6.5, "RPBE": 7.2, "spread": 0.7}}, "in_r²SCAN": {"start's_distance_from_the_void_Å": 0.7, "at_the_start": {"neighbours": {"Ni": {"count": 3, "shortest_Å": 2.12, "mean_Å": 2.38}, "Zr": {"count": 6, "shortest_Å": 2.58, "mean_Å": 2.65}}, "charge_e": null, "moment_μB": 0.0, "atoms_near": "Ni 1.20 0.36 1.71; Ni 1.44 1.91 -0.67; Ni 0.05 -2.10 -1.43; Zr 2.52 -0.30 -0.46; Zr -2.33 -0.70 -0.88; Zr 0.14 0.23 -2.59; Zr -1.10 2.34 -0.40; Zr 0.52 -2.41 1.17; Zr -1.81 0.21 2.14; Ni 0.50 2.83 1.66"}, "host_atoms_displaced_over_1_Å_at_the_start": {}, "rise_in_the_cell's_pressure_on_insertion_GPa": 0.65, "estimated_change_at_a_relaxed_volume_eV": {"solution_energy": -0.01, "barrier": -0.02}, "at_the_top": {"neighbours": {"Ni": {"count": 3, "shortest_Å": 2.04, "mean_Å": 2.13}, "Zr": {"count": 4, "shortest_Å": 2.51, "mean_Å": 2.67}}, "charge_e": null, "moment_μB": 0.0, "atoms_near": "Ni 0.66 1.87 -0.46; Ni 1.06 -0.50 1.82; Ni -1.27 -1.46 1.02; Zr 0.98 -2.28 -0.36; Zr -1.96 1.40 0.73; Zr -1.72 0.09 -2.16; Zr 2.34 0.38 -1.66; Zr 0.71 2.34 2.12; Ni 0.46 -1.40 -2.92"}, "moving_most_across_the_top": "the guest", "at_the_end": {"neighbours": {"Ni": {"count": 4, "shortest_Å": 2.16, "mean_Å": 2.3}, "Zr": {"count": 5, "shortest_Å": 2.49, "mean_Å": 2.72}}, "charge_e": null, "moment_μB": 0.0}, "jump_Å": 2.89, "neighbours_left_behind": 6, "other_atoms_that_moved_over_1_Å": ["Ni 1.1"], "band": [[0.0, 0.0], [0.4, 0.27], [0.9, 0.56], [1.5, 0.69], [1.8, 0.86], [2.3, 0.76], [2.3, 0.79], [2.3, 0.41], [2.2, 0.02], [2.6, 0.22], [2.9, 0.18]], "band's_warnings": ["neb_end_point"], "other_bands'_tops_eV": ["0.89", "1.41", "1.16 (unfinished)", "1.19 (unfinished)", "1.42 (unfinished)"], "moved_with_spin": false, "rise_in_the_cell's_pressure_from_start_to_top_GPa": 0.39}}, {"cell": 2, "solution_energy_eV": {"r²SCAN": 0.17, "PBEsol": 0.22, "RPBE": 0.19}, "barrier_eV": {"r²SCAN": 0.79, "PBEsol": 0.69, "RPBE": 0.75}, "top_over_the_element_eV": {"r²SCAN": 0.96, "PBEsol": 0.91, "RPBE": 0.94}, "end_over_start_eV": {"r²SCAN": -0.04, "PBEsol": -0.08, "RPBE": -0.09}, "log10_of_the_hop's_rate_per_s": {"100 °C": {"r²SCAN": 2.2, "PBEsol": 3.6, "RPBE": 2.7, "spread": 1.4}, "400 °C": {"r²SCAN": 7.2, "PBEsol": 8.0, "RPBE": 7.5, "spread": 0.8}}, "in_r²SCAN": {"start's_distance_from_the_void_Å": 0.5, "at_the_start": {"neighbours": {"Ni": {"count": 3, "shortest_Å": 2.31, "mean_Å": 2.44}, "Zr": {"count": 6, "shortest_Å": 2.46, "mean_Å": 2.71}}, "charge_e": null, "moment_μB": 0.0, "atoms_near": "Ni -2.28 -0.30 -0.23; Ni 0.78 -0.13 2.24; Zr -0.67 2.13 -1.03; Zr 2.33 -0.88 0.08; Zr -0.71 -2.08 1.39; Ni 1.91 1.59 -0.83; Zr -0.38 -1.91 -1.98; Zr -1.83 0.92 1.92; Ni -1.69 0.16 -2.50; Zr 1.33 2.42 1.51; Zr 1.40 0.48 -3.08"}, "host_atoms_displaced_over_1_Å_at_the_start": {}, "rise_in_the_cell's_pressure_on_insertion_GPa": 0.69, "estimated_change_at_a_relaxed_volume_eV": {"solution_energy": -0.02, "barrier": 0.0}, "at_the_top": {"neighbours": {"Ni": {"count": 2, "shortest_Å": 2.07, "mean_Å": 2.18}, "Zr": {"count": 6, "shortest_Å": 2.49, "mean_Å": 2.77}}, "charge_e": null, "moment_μB": 0.0, "atoms_near": "Ni -0.15 -1.85 0.93; Ni 1.11 0.66 -1.89; Zr 1.21 2.11 0.53; Zr -1.31 0.04 -2.31; Zr 1.26 -2.05 -1.38; Zr -2.69 -0.63 0.55; Zr -0.40 0.20 2.82; Ni -1.18 2.38 1.33; Zr 2.20 -1.15 1.76; Ni -2.85 1.64 -0.80"}, "moving_most_across_the_top": "the guest", "at_the_end": {"neighbours": {"Ni": {"count": 3, "shortest_Å": 2.05, "mean_Å": 2.21}, "Zr": {"count": 5, "shortest_Å": 2.55, "mean_Å": 2.64}}, "charge_e": null, "moment_μB": 0.0}, "jump_Å": 3.62, "neighbours_left_behind": 6, "other_atoms_that_moved_over_1_Å": [], "band": [[0.0, 0.0], [0.5, 0.25], [1.3, 0.66], [1.8, 0.62], [1.9, 0.67], [2.2, 0.71], [2.4, 0.65], [2.7, 0.46], [3.0, 0.16], [3.3, -0.03], [3.6, -0.09]], "other_bands'_tops_eV": ["0.71", "0.98", "0.54 (to no well)", "0.68 (to no well)", "1.16 (unfinished)"], "moved_with_spin": false, "rise_in_the_cell's_pressure_from_start_to_top_GPa": 0.1}}, {"cell": 3, "solution_energy_eV": {"r²SCAN": 0.04, "PBEsol": 0.05, "RPBE": 0.01}, "barrier_eV": {"r²SCAN": 0.67, "PBEsol": 0.53, "RPBE": 0.56}, "top_over_the_element_eV": {"r²SCAN": 0.72, "PBEsol": 0.57, "RPBE": 0.57}, "end_over_start_eV": {"r²SCAN": 0.57, "PBEsol": 0.46, "RPBE": 0.49}, "log10_of_the_hop's_rate_per_s": {"100 °C": {"r²SCAN": 3.8, "PBEsol": 5.8, "RPBE": 5.3, "spread": 2.0}, "400 °C": {"r²SCAN": 8.1, "PBEsol": 9.2, "RPBE": 8.9, "spread": 1.1}}, "host_settled_by_eV": {"r²SCAN": 0.12}, "in_r²SCAN": {"start's_distance_from_the_void_Å": 0.2, "at_the_start": {"neighbours": {"Ni": {"count": 3, "shortest_Å": 2.08, "mean_Å": 2.23}, "Zr": {"count": 5, "shortest_Å": 2.55, "mean_Å": 2.58}}, "charge_e": null, "moment_μB": 0.0, "atoms_near": "Ni -2.07 0.14 -0.14; Ni 1.70 -1.50 -0.22; Ni -0.51 1.50 -1.70; Zr -0.61 -2.29 0.93; Zr -0.02 2.35 1.00; Zr 2.10 0.81 -1.26; Zr -0.41 -1.14 -2.31; Zr 1.64 0.01 2.07; Zr -2.04 0.22 2.59; Ni -2.32 -2.49 -1.14"}, "host_atoms_displaced_over_1_Å_at_the_start": {}, "rise_in_the_cell's_pressure_on_insertion_GPa": 0.8, "estimated_change_at_a_relaxed_volume_eV": {"solution_energy": -0.03, "barrier": 0.01}, "at_the_top": {"neighbours": {"Ni": {"count": 3, "shortest_Å": 2.16, "mean_Å": 2.35}, "Zr": {"count": 5, "shortest_Å": 2.53, "mean_Å": 2.72}}, "charge_e": null, "moment_μB": 0.0, "atoms_near": "Ni -1.62 0.45 -1.35; Ni 1.42 1.70 0.70; Zr -1.11 1.79 1.40; Ni -2.43 -0.42 0.70; Zr 2.52 -0.64 -0.20; Zr -0.78 -1.99 -1.54; Ni -0.17 2.46 -1.07; Zr 0.61 -0.46 2.66; Ni 1.15 -2.58 0.82; Zr 0.66 0.31 -2.97; Zr -1.49 -2.63 1.45"}, "moving_most_across_the_top": "the guest", "at_the_end": {"neighbours": {"Ni": {"count": 3, "shortest_Å": 2.11, "mean_Å": 2.13}, "Zr": {"count": 5, "shortest_Å": 2.57, "mean_Å": 2.74}}, "charge_e": null, "moment_μB": 0.0}, "jump_Å": 2.11, "neighbours_left_behind": 4, "other_atoms_that_moved_over_1_Å": ["Zr 1.7", "Zr 1.7"], "band": [[0.0, 0.0], [0.2, 0.14], [0.2, 0.29], [0.4, 0.5], [0.6, 0.73], [1.2], [2.1, 0.67]], "other_bands'_tops_eV": ["0.84", "0.90", "0.93", "1.11", "1.28 (unfinished)"], "moved_with_spin": false, "rise_in_the_cell's_pressure_from_start_to_top_GPa": -0.25}}, {"cell": 3, "solution_energy_eV": {"r²SCAN": 0.3, "PBEsol": 0.33, "RPBE": 0.23}, "barrier_eV": {"r²SCAN": 0.08, "PBEsol": 0.21, "RPBE": 0.17}, "top_over_the_element_eV": {"r²SCAN": 0.38, "PBEsol": 0.54, "RPBE": 0.4}, "end_over_start_eV": {"r²SCAN": -0.02, "PBEsol": 0.06, "RPBE": 0.05}, "log10_of_the_hop's_rate_per_s": {"100 °C": {"r²SCAN": 11.8, "PBEsol": 10.1, "RPBE": 10.5, "spread": 1.7}, "400 °C": {"r²SCAN": 12.5, "PBEsol": 11.6, "RPBE": 11.8, "spread": 0.9}}, "host_settled_by_eV": {"r²SCAN": 0.12}, "in_r²SCAN": {"start's_distance_from_the_void_Å": 0.7, "at_the_start": {"neighbours": {"Ni": {"count": 3, "shortest_Å": 2.11, "mean_Å": 2.3}, "Zr": {"count": 6, "shortest_Å": 2.56, "mean_Å": 2.8}}, "charge_e": null, "moment_μB": 0.0, "atoms_near": "Ni 1.59 1.03 0.93; Ni -0.06 2.18 -0.60; Ni -1.84 -0.64 1.61; Zr 0.83 -1.46 1.94; Zr -2.40 0.89 -0.41; Zr -0.07 -1.32 -2.29; Zr -0.64 1.69 2.17; Zr 2.78 -0.95 -0.64; Zr -1.56 -2.71 0.08; Ni 1.17 -3.10 -0.09; Zr -0.41 1.44 -3.16; Ni -2.62 -0.89 -2.25"}, "host_atoms_displaced_over_1_Å_at_the_start": {"Zr": 1}, "rise_in_the_cell's_pressure_on_insertion_GPa": 1.02, "estimated_change_at_a_relaxed_volume_eV": {"solution_energy": -0.04, "barrier": -0.02}, "at_the_top": {"neighbours": {"Ni": {"count": 2, "shortest_Å": 2.1, "mean_Å": 2.12}, "Zr": {"count": 5, "shortest_Å": 2.5, "mean_Å": 2.65}}, "charge_e": null, "moment_μB": 0.0, "atoms_near": "Ni -1.05 1.64 0.80; Ni 0.49 0.24 2.06; Zr -1.17 -2.06 -0.82; Zr 1.99 1.53 -0.14; Zr -1.48 0.69 -2.01; Zr 2.10 -1.65 0.53; Zr 1.37 -0.66 -2.49; Zr -3.04 0.07 0.93; Ni 0.89 2.06 -2.47"}, "moving_most_across_the_top": "the guest", "at_the_end": {"neighbours": {"Ni": {"count": 3, "shortest_Å": 2.08, "mean_Å": 2.31}, "Zr": {"count": 5, "shortest_Å": 2.41, "mean_Å": 2.6}}, "charge_e": null, "moment_μB": 0.0}, "jump_Å": 2.36, "neighbours_left_behind": 5, "other_atoms_that_moved_over_1_Å": [], "band": [[0.0, 0.0], [0.0, -0.01], [0.4, 0.02], [1.0, 0.07], [1.8, 0.14], [2.2, 0.09], [2.4, 0.05]], "band's_warnings": ["neb_end_point"], "other_bands'_tops_eV": ["0.14", "0.14", "0.72", "0.40 (unfinished)", "0.42 (unfinished)"], "moved_with_spin": false, "rise_in_the_cell's_pressure_from_start_to_top_GPa": 0.18}}], "run_times": ["a search for paths on the learned potential PET-MAD-S 1.6 (101 atoms): 3,239 s on 16 vCPUs (Intel Xeon).", "r²SCAN relaxations and elastic bands in our DFT code, for a guest in a void, 13 runs (101 atoms): 54 to 143 s each on one H100.", "searches for saddles and their ends with a learned potential, and not DFT, 6 runs (101 atoms): 62 to 189 s each on one shared H100.", "searches for lower electronic states, and single points in r²SCAN, PBEsol and RPBE, in our DFT code, 8 runs (100 to 101 atoms): 45 to 145 s each on one H100.", "a search for paths on the learned potential PET-MAD-S 1.6 (101 atoms): 2,228 s on 4 vCPUs (AMD EPYC).", "r²SCAN relaxation of an element's crystal in our DFT code (2 atoms): 7 s on 8 vCPUs (AMD EPYC).", "PBEsol relaxation of an element's crystal in our DFT code (2 atoms): 6 s on 8 vCPUs (AMD EPYC).", "RPBE relaxation of an element's crystal in our DFT code (2 atoms): 6 s on 8 vCPUs (AMD EPYC).", "searches for lower electronic states, and single points in r²SCAN, PBEsol and RPBE, in our DFT code, 3 runs (100 atoms): 38 to 57 s each on one H200."]}